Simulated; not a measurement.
{"film": "amorphous In–Ga oxide (In:Ga = 1:2)", "defect": "one added H", "method": "Plane-wave PAW DFT in VASP 6.6.1, with the potentials In_d, Ga_d_GW, Zn, O and H, at 450 eV, in a periodic amorphous cell of about 72 metal atoms, made self-consistent at the one k-point (¼, ¼, ¼). Each run begins with a rough one in PBEsol, which in a charged cell gives a BRMIX warning, as it starts from neutral atoms. Every run is a single point at a structure that r²SCAN relaxed in our DFT code, in a cell that a learned potential had quenched. A defect's structure is a minimum from a search about one site. It needn't be the lowest there, nor its charge the stable one. The cell has one defect for about 100 O, and a uniform background cancels any charge. Its O are matched to the perfect film's by the least movement, which also names any vacant site, and a distance from the defect is from the nearest of that site and its H. r²SCAN and LAK are meta-GGAs, and HSE06 is a screened hybrid. A shift is a core electron's binding energy, as XPS sees it, less its element's mean in the perfect cell. An initial-state shift has no hole, and is that of the depth of r²SCAN's 1s level, for the metals too. A shift with the hole comes from the cost in total energy of taking an electron from one atom's O 1s, In 3d, Ga 2p or Zn 2p shell and out of the cell, while the valence electrons relax, without spin, and the atoms and the other core electrons are held. That cost less the 1s level's depth is set against its mean over eight O, or two atoms of that metal, drawn at random from the perfect cell, and the difference is added to the initial-state shift. A defect's cell is aligned with the perfect one on the levels of the half of the atoms that lie furthest from the defect. The atoms described are any hydroxyl's O, the nearest metal to any H on metal and, where electrons are trapped, the nearby metal or pair of metals whose spheres gain most s electrons in r²SCAN. Beside an H, those must also match the metals that hold the electrons in our DFT code. If that leaves no O or no metal, the most changed one is added, which is that within 4 Å whose 1s level the defect moves most, up or down. In, Ga and Zn count as bonded to O within 2.65, 2.35 and 2.5 Å, and to H within 2.45, 2.2 and 2.25, and H to O within 1.3.", "film's_making": "The film is modelled by 8 cubic, periodic and stoichiometric cells of 180 atoms, with no surface and no hydrogen of their own. A learned potential cooled each from a melt, at 10 K/ps from 1,900 to 700 K, at no pressure. r²SCAN relaxed the cells to zero pressure, though a cube keeps a shear stress of about 1 GPa, and aged them: it put a vacancy (neutral, and +2) or a proton at each O, or a hydride beside each metal atom, relaxed, undid that and relaxed again, and kept any form that was over 0.04 eV lower with no O–O or metal–metal bond. A wider search can still find lower ones. A sputtered or ALD film isn't made so, and its structure may differ.", "known_errors": "An initial-state shift can have the wrong sign beside a defect: in our first 450 or so defects, r²SCAN's hole added 0.4 to 1.0 eV at a hydroxyl, and took 0.3 to 1.0 eV from a metal with trapped electrons, 0.2 ± 0.1 from a hydride's metal and 0.1 ± 0.2 from an O beside a vacancy. Beside a charged defect that was alone, with no free carriers, the shifts would be roughly 0.2 eV higher for each positive charge and lower for each negative one, which can be 100% of them, and that isn't added. The few drawn atoms leave the zero of the shifts with a hole unsure by about 0.04 eV, or 8% of a shift of 0.5 eV. In five defects' cells, a cutoff of 600 eV or four k-points moved r²SCAN's shifts by at most 0.01 eV, or 2% of their mean size. Between gases, such shifts were within about 5% of those of PySCF with all electrons, though each metal had only two or three gases. No larger cell was tried, and no second code has repeated a film.", "lab_check": "Against hydroxyls' measured O 1s shifts in eight crystalline hydroxides and oxyhydroxides, r²SCAN's were 14% (0.16 eV) off on average, mostly too small, which passes our bar of 25%. LAK's and HSE06's were 12% off. In amorphous InGaZnO₄, ZnGa₂O₄ and ZnAl₂O₄, seven separations of O 1s from a metal's line, less the same in that metal's own oxide, were 92% (0.23 eV) off in r²SCAN, which misses that bar, though the sources themselves scatter by 0.1 to 0.3 eV. The shifts of metal–metal bonds in GaSe and InSe had the right sign and were 33% too small, but are too few for a test. No shift at a vacancy or a hydride was checked.", "series": "XPS shifts: added H atoms in amorphous In–Ga oxide (In:Ga = 1:2)", "cell": {"name": "cell 2, site 164", "atoms_with_no_defect": "In24 Ga48 O108", "side_Å": 13.1, "film's_density_g/cm³": 5.82}, "charge": "−1", "hydrogen_is": "a hydroxyl", "atoms_within_4_Å_of_the_defect_or_described_below,_by_their_numbers_in_this_cell,_xyz_in_Å": "H 180: 0.00 0.00 0.00; O 97: -0.49 -0.72 -0.47; O 175: 0.63 0.97 1.31; In 21: -1.96 -1.38 0.98; In 7: -1.45 -0.18 -2.41; O 84: 0.37 1.07 -2.67; Ga 66: -0.61 1.23 2.59; Ga 32: 2.03 0.23 2.19; O 179: -3.11 0.04 -0.13; O 155: 2.93 -0.77 0.93; O 109: -1.86 -0.17 2.75; O 110: -1.84 2.73 -0.48; Ga 25: 2.28 0.38 -2.47; Ga 46: 0.83 -2.77 -1.87; O 102: 2.13 -1.54 -2.31; O 86: -0.62 -2.79 2.15; O 164: -0.76 -2.32 -2.68; In 4: 0.88 -3.47 0.73; O 142: 2.62 2.03 -1.60; In 6: 0.86 3.12 -1.85; O 90: -1.80 2.58 2.11; O 98: 1.26 -0.87 3.52; O 133: 0.68 3.84 0.12; In 10: -3.41 1.95 0.75", "about_this_form": ["Its H is bonded as at charge +1, and metals nearby trap the two further electrons. Except in Ga-rich films with no In, such forms nearly always lie over their site's form at +1 in HSE06, even with the Fermi level at the conduction edge."], "atoms": [{"line": "O 1s of atom 97", "is": "a hydroxyl's O", "neighbours_(and_how_many_O_each_metal_has)": "In at 2.17 Å (5 O), In at 2.23 Å (6 O); H at 0.991 Å", "from_the_defect_Å": 0.99, "in_the_perfect_film": "Ga at 1.85 Å (4 O), In at 2.07 Å (5 O), In at 2.22 Å (6 O)", "moved_from_there_Å": 2.06, "initial-state_shift_in_r²SCAN_eV": -0.1, "of_which_the_change_from_the_perfect_film_eV": -0.21, "shift_with_the_hole_eV": {"r²SCAN": 0.17, "LAK": 0.3, "HSE06": 0.19}}, {"line": "In 3d of atom 4", "is": "a metal with a share of the trapped electrons", "neighbours": "O at 2.14, 2.18 and 2.31 Å; nearest metal Ga at 2.70 Å", "from_the_defect_Å": 3.66, "in_the_perfect_film": "O at 2.07, 2.07, 2.13, 2.21 and 2.21 Å; nearest metal Ga at 2.87 Å", "moved_from_there_Å": 0.79, "s_electrons_gained_in_r²SCAN": 0.17, "initial-state_shift_in_r²SCAN_eV": 0.73, "of_which_the_change_from_the_perfect_film_eV": 0.43, "shift_with_the_hole_eV": {"r²SCAN": 0.3, "LAK": 0.32, "HSE06": 0.29}}, {"line": "Ga 2p of atom 46", "is": "a metal with a share of the trapped electrons", "neighbours": "O at 1.84, 1.84 and 1.94 Å; nearest metal In at 2.70 Å", "from_the_defect_Å": 3.44, "in_the_perfect_film": "O at 1.82, 1.84, 1.85 and 1.90 Å; nearest metal Ga at 3.07 Å", "moved_from_there_Å": 0.22, "s_electrons_gained_in_r²SCAN": 0.06, "initial-state_shift_in_r²SCAN_eV": 0.02, "of_which_the_change_from_the_perfect_film_eV": 0.1, "shift_with_the_hole_eV": {"r²SCAN": -0.41, "LAK": -0.51, "HSE06": -0.41}}], "other_atoms_within_4_Å": {"columns": "the atom (and its neighbours), its distance from the defect in Å, its initial-state shift in r²SCAN, and the change in that from the perfect film, in eV", "rows": ["O 175 (Ga2, was InGa2) 1.75 -0.70 -0.55", "In 21 (5 O, was 6 O) 2.59 0.10 -0.41", "In 7 (6 O) 2.82 0.46 0.17", "O 84 (In2Ga2) 2.90 0.16 -0.08", "Ga 66 (4 O) 2.93 -0.46 -0.22", "Ga 32 (4 O) 3.00 -0.40 -0.40", "O 179 (In2Ga, was In3Ga) 3.11 -0.54 -0.84", "O 155 (Ga3) 3.17 -0.21 -0.03", "O 109 (InGa2) 3.32 0.34 0.14", "O 110 (InGa2, was In2Ga2) 3.33 -0.40 -0.41", "Ga 25 (5 O) 3.39 0.16 0.00", "O 102 (Ga3) 3.50 0.07 -0.10", "O 86 (In2Ga2) 3.57 0.51 0.31", "O 164 (In2Ga) 3.62 -0.23 -0.30", "O 142 (InGa2) 3.68 0.15 0.00", "In 6 (6 O) 3.72 -0.02 -0.33", "O 90 (InGa2) 3.78 0.21 -0.30", "O 98 (Ga3) 3.84 -0.48 -0.03", "O 133 (In2Ga) 3.90 0.01 -0.21", "In 10 (6 O, was 5 O) 4.00 0.08 -0.35"]}, "initial-state_shifts_in_r²SCAN_of_the_cell's_107_O_other_than_a_hydroxyl's": {"mean_change_from_the_perfect_film_of_the_13_within_4_Å_eV": -0.18, "greatest_eV": {"here": 0.91, "at_the_same_sites_in_the_perfect_film": 0.82}, "number_over_+0.8_eV": {"here": 4, "at_the_same_sites_in_the_perfect_film": 1}}, "rough_addition_to_the_shifts_beside_the_defect_if_it_were_alone,_with_no_background_or_free_carriers,_as_a_point_charge_in_the_film's_calculated_static_permittivity_eV": -0.2, "mean_seconds_for_one_hole_on_16_vCPUs,_with_the_last_two_starting_from_r²SCAN's_orbitals": {"the start in PBEsol": 311, "r²SCAN": 509, "LAK": 729, "HSE06": 3305}, "run_times": ["r²SCAN ground state, with core levels and field gradients, in VASP, 2 runs (180 to 181 atoms): 709 to 780 s each on 16 vCPUs (AMD EPYC).", "single points with a core hole in r²SCAN, then LAK, then HSE06, in VASP, 3 runs (181 atoms): 4,170 to 5,678 s each on 16 vCPUs (AMD EPYC).", "LAK ground state, with core levels and field gradients, in VASP (181 atoms): 714 s on 16 vCPUs (Intel Xeon).", "HSE06 ground state, with core levels and field gradients, in VASP (181 atoms): 3,189 s on 16 vCPUs (Intel Xeon)."]}